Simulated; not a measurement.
{"formula": "SrLaCuTe2Se", "space_group": "Cmcm", "property": "electric field gradients and quadrupole couplings", "method": {"name": "r²SCAN+rVV10", "program": "dft", "known_error": "In our tests on 74 crystals, 83 quadrupole couplings of various elements lay typically 10% from the measured ones, and within 25% four times in five, though small ones can be far off."}, "notes": ["The gradients are for atoms at rest. Vzz is the tensor's principal value of largest size. A coupling is the size of eQVzz/h, for the isotope's tabulated quadrupole moment Q (Stone, IAEA, INDC(NDS)-0833, 2021).", "Spin–orbit coupling is left out, which can move the gradients at and beside Te. In our tests it moved some heavy elements' by next to nothing, and Bi's in Bi₂Se₃ by over half.", "The remaining notes are on the crystal's structure and ground state.", "r²SCAN+rVV10 puts Cu's and Ag's filled d levels too high, so such a compound's gap is typically 0.6 to 1.1 eV too narrow, and can close.", "With spin–orbit coupling a gap in r²SCAN+rVV10 is usually too narrow, so it needn't be nearer the real one than the gap without."], "structure": {"cell": {"a": 4.362, "b": 14.297, "c": 11.221}, "sites": [["Sr", "4c", 0, 0.2703, 0.25], ["La", "4a", 0, 0, 0], ["Cu", "4c", 0, 0.5283, 0.25], ["Te", "8f", 0, 0.3499, 0.5748], ["Se", "4c", 0, 0.9298, 0.25]], "relaxed_in": "r²SCAN+rVV10", "starting_structure": "a calculated one from the Open Quantum Materials Database"}, "values": {"sites": {"Sr": {"Vzz_1e21_V_per_m2": -2.27, "asymmetry": 0.8, "isotope": "87Sr", "quadrupole_coupling_size_MHz": 16.7, "highest_NQR_line_MHz": 2.64}, "La": {"Vzz_1e21_V_per_m2": -3.23, "asymmetry": 0.06, "isotope": "139La", "quadrupole_coupling_size_MHz": 16.1, "highest_NQR_line_MHz": 3.44}, "Cu": {"Vzz_1e21_V_per_m2": -0.97, "asymmetry": 0.36, "Vzz_axis": "along c", "isotope": "63Cu", "quadrupole_coupling_size_MHz": 5.15, "highest_NQR_line_MHz": 2.63}, "Te": {"Vzz_1e21_V_per_m2": 15.9, "asymmetry": 0.35}, "Se": {"Vzz_1e21_V_per_m2": 13.0, "asymmetry": 0.8}}}, "ground_state": {"method": "r²SCAN+rVV10", "program": "dft", "energy_above_hull_meV_per_atom": 51, "magnetic_order": "none"}, "notes_on_the_results": {"notes": ["By Löwdin's projections, Cu's d orbitals hold 9.82 electrons, and dxy + dx²−y² − (dxz + dyz)/2 − dz² is +0.02, with z along the axis of Vzz. These counts move charge from anions to cations, so they compare only between sites with like neighbours, and to about 0.03 electron. A positive imbalance makes Vzz more positive, but uneven p orbitals, which aren't counted, often outweigh it."]}, "run_times": {"this_property": ["r²SCAN+rVV10 single point with electric field gradients (12 atoms, 108 k-points): 48 s on 4 vCPUs (AMD EPYC).", "r²SCAN+rVV10 single point (12 atoms, 108 k-points): 60 s on 4 vCPUs (AMD EPYC).", "Together these used 7.2 vCPU-minutes."]}}